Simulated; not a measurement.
{"property": "the formation energy and dipole of a step, from a vicinal face", "crystal": "fcc Cu", "terrace": "(111)", "step": "the open step along [11-2]", "vicinal_face": "(465)", "PBEsol_sizes_ang": {"terraces' width": 12.62, "step's period": 4.37, "step's height": 2.06}, "series": ["The open step along [11-2] on Cu(111), by the terraces' width", "The open step along [11-2] between (111) terraces, on the (465) faces of fcc crystals, by the crystal"], "method": "Plane-wave PAW DFT in VASP 6.6.1, in r²SCAN+rVV10, PBEsol, RPBE and LDA, with the dataset Cu (made for PBE), a cutoff of 400 eV and 0.3 eV of first-order Methfessel–Paxton smearing, from which the energies are extrapolated to none. In rVV10, b is 11.95. PBEsol relaxed the atoms, keeping their symmetry, until no force passed 0.005 eV/Å, with rough real-space projectors and 14 k-points in the whole zone. Each method's energy is a single point on that structure, stretched to the method's own bulk lattice, on 68 k-points in PBEsol and as dense a mesh in the others. Each slab's energy includes a small correction for the truncation of its Ewald sum. The runs have no spin. There is no spin–orbit, zero-point or thermal term. No reconstruction was tried, though some real faces and edges have one.", "definitions": "A vicinal face is a regular staircase of terraces and steps, each one layer high. The step's energy is the face's energy less that of its terraces, for each period or length of step, so it includes the steps' interaction at this spacing. The terraces' part is read from a straight line through the energies of relaxed flat slabs of 4 to 13 layers, whose single points have 1936 k-points, at as many Cu atoms for the area projected on the terrace. That fit, and the mean that gives the terrace's work function, weight the thicker slabs more. The dipole is the fall in the work function from the flat terrace's, times the face's area for each period of step and the vacuum's permittivity, and is positive with its positive end outward. Each slab was cut from the bulk crystal with a centre of inversion, so that its two faces are alike, and no atom is held. Lengths are in Å, and atoms are listed from the outermost in. Neighbours are those within 3.03 Å as cut. An atom's move and the mean change in its distances to them are from the slab as cut. Its d centre is the mean energy of its filled d states, relative to the Fermi level.", "known_errors": "This method missed our check against 13 measured step energies, some of which are free energies at high temperature. r²SCAN+rVV10's median error was 17% (PBEsol 11%, LDA 14%, RPBE 41%), within our mark of 20%, but only 61% of clearly different pairs came in the right order, where we asked for 80%. Its eight values on Cu, Ag, Pt and Pb were all within 20%, and two on TiN(100) within 31%. On Nb(110) it was five times the measured value, whose surface probably held oxygen. Its dipoles were 28% under the measured one on Cu(111), and 76% under on Pt(111). In PBEsol tests, steps' energies on Cu(111), Cu(100), Ru(0001), Mo(110) and Ir(111) stayed within ±1.5% in slabs 16 to 24 Å thick. Al's were up to 17% higher at 18 Å than at 24 Å with a denser k-mesh and wider smearing, and their dipoles were up to 3.5 times as large, or of the other sign. From 24 to 36 Å, four of Al's then stayed within ±3%, though their dipoles still moved by 10 to 28%. One on Ir(110) varied by ±9% from 18 to 30 Å, one on Pb(100) by ±10% from 18 to 24 Å, and one on Pb(111) by ±13% from 18 to 36 Å. On wide terraces of Cu and Ag, a k-mesh 1.7 times as dense each way moved them by 1 to 3%. Relaxing in each method moved those on Cu, Ru, Mo and TiN(100) by at most 0.5%. None of 13 steps found a lower structure when shaken in a cell twice as long.", "step_energy_meV_per_period": {"r²SCAN+rVV10": 639, "PBEsol": 616, "RPBE": 463, "LDA": 654}, "step_energy_meV_per_ang": {"r²SCAN+rVV10": 146.1, "PBEsol": 140.8, "RPBE": 102.9, "LDA": 151.4}, "agreement": "The methods agree on its sign, and their range is 32% of their mean.", "changes_in_PBEsol's_energy_per_period_in_numerical_checks": {"a slab about 13 Å thick in place of 18": "-1 meV (0%)", "a k-mesh about 1.25 times as coarse each way": "-8 meV (1%)", "the two flat slabs of the nearest thicknesses in place of the line through all": "-1 meV (0%)"}, "vicinal_face's_surface_energy_J_per_m2": {"r²SCAN+rVV10": 1.981, "PBEsol": 1.768, "RPBE": 1.206, "LDA": 1.943}, "vicinal_face's_work_function_eV": {"PBEsol": 4.74, "RPBE": 4.4, "LDA": 5.0}, "step_dipole_debye_per_period": {"PBEsol": 0.275, "RPBE": 0.257, "LDA": 0.263}, "left_out": "That work function and the dipole aren't given in r²SCAN+rVV10, where the runs met their tolerance on the energy before the densities had settled enough for those.", "change_in_PBEsol's_dipole_on_the_thinner_slab": "-0.007 debye (2%)", "in_PBEsol": {"missing_neighbours_per_period_beyond_the_terraces'": 4.0, "estimate_from_the_terrace's_energy_and_square_roots_of_neighbour_counts_meV_per_period": 846, "fall_in_the_step's_energy_by_relaxation_meV_per_period": 91, "slab": {"face": "(465)", "atoms": {"Cu": 87}, "thickness_in_the_terrace's_layers": 8.7, "cell_ang": [[4.372, 0.0, 0.0], [-1.457, 12.787, 0.0], [0.0, 0.0, 29.5]], "upper_face's_atoms_that_lack_neighbours": ["Cu at 3.64 2.30 23.35; 6 neighbours; moved by +0.00 -0.11 -0.14; bonds -2.8%; d centre -2.33 eV", "Cu at 1.45 1.11 23.20; 8 neighbours; moved by -0.01 -0.05 -0.09; bonds -1.2%; d centre -2.51 eV", "Cu at 2.18 12.67 23.04; 9 neighbours; moved by +0.00 -0.04 -0.05; bonds -0.7%; d centre -2.60 eV", "Cu at 0.00 11.44 22.83; 9 neighbours; moved by +0.00 -0.02 -0.05; bonds -0.6%; d centre -2.60 eV", "Cu at 2.19 10.21 22.64; 9 neighbours; moved by +0.00 -0.01 -0.05; bonds -0.6%; d centre -2.60 eV", "Cu at 0.01 8.97 22.44; 9 neighbours; moved by +0.01 +0.01 -0.04; bonds -0.5%; d centre -2.60 eV", "Cu at 2.19 7.74 22.25; 9 neighbours; moved by +0.01 +0.01 -0.03; bonds -0.5%; d centre -2.59 eV", "Cu at 0.01 6.50 22.06; 9 neighbours; moved by +0.01 +0.02 -0.01; bonds -0.5%; d centre -2.58 eV", "Cu at 2.19 5.26 21.89; 9 neighbours; moved by +0.01 +0.03 +0.03; bonds -0.3%; d centre -2.56 eV", "Cu at 0.00 4.02 21.72; 10 neighbours; moved by +0.00 +0.04 +0.05; bonds +0.0%; d centre -2.67 eV", "Cu at 2.16 2.80 21.50; 11 neighbours; moved by -0.03 +0.06 +0.04; bonds -0.1%; d centre -2.81 eV"]}}, "terrace's_surface_energy_J_per_m2": {"r²SCAN+rVV10": 1.822, "PBEsol": 1.613, "RPBE": 1.095, "LDA": 1.774}, "terrace's_work_function_eV": {"r²SCAN+rVV10": 4.92, "PBEsol": 4.92, "RPBE": 4.56, "LDA": 5.18}, "bulk_lattices_ang": {"r²SCAN+rVV10": {"a": 3.571}, "PBEsol": {"a": 3.57}, "RPBE": {"a": 3.677}, "LDA": {"a": 3.528}}, "run_times": ["r²SCAN+rVV10 fit of a bulk lattice, in VASP (1 atoms): 269 s on 16 vCPUs (AMD EPYC).", "PBEsol fit of a bulk lattice, in VASP (1 atoms): 50 s on 16 vCPUs (AMD EPYC).", "RPBE fit of a bulk lattice, in VASP (1 atoms): 55 s on 16 vCPUs (AMD EPYC).", "LDA fit of a bulk lattice, in VASP (1 atoms): 34 s on 16 vCPUs (AMD EPYC).", "PBEsol relaxation of a slab, in VASP, 2 runs (63 to 87 atoms): 1,115 to 2,479 s each on 32 vCPUs (AMD EPYC).", "r²SCAN+rVV10 single point of a slab, in VASP (87 atoms): 10,243 s on 32 vCPUs (AMD EPYC).", "PBEsol relaxation of a slab, in VASP, 10 runs (4 to 13 atoms): 33 to 395 s each on 16 vCPUs (AMD EPYC, Intel Xeon).", "r²SCAN+rVV10 single point of a slab, in VASP, 10 runs (4 to 13 atoms): 182 to 1,030 s each on 16 vCPUs (AMD EPYC, Intel Xeon).", "PBEsol single point of a slab, in VASP, 3 runs (63 to 87 atoms): 2,920 to 5,484 s each on 32 vCPUs (AMD EPYC, Intel Xeon).", "PBEsol single point of a slab, in VASP, 10 runs (4 to 13 atoms): 43 to 383 s each on 16 vCPUs (AMD EPYC, Intel Xeon).", "RPBE single point of a slab, in VASP (87 atoms): 7,065 s on 32 vCPUs (AMD EPYC).", "RPBE single point of a slab, in VASP, 10 runs (4 to 13 atoms): 32 to 542 s each on 16 vCPUs (AMD EPYC, Intel Xeon).", "LDA single point of a slab, in VASP (87 atoms): 7,311 s on 32 vCPUs (Intel Xeon).", "LDA single point of a slab, in VASP, 10 runs (4 to 13 atoms): 43 to 362 s each on 16 vCPUs (AMD EPYC, Intel Xeon)."]}